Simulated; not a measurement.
{"formula": "Ba4Mg(CN2)4F2", "space_group": "P2_1/c", "property": "electric field gradients and quadrupole couplings", "method": {"name": "r²SCAN", "program": "dft", "known_error": "In our tests on 74 crystals, 83 quadrupole couplings of various elements lay typically 10% from the measured ones, and within 25% four times in five, though small ones can be far off."}, "notes": ["The gradients are for atoms at rest. Vzz is the tensor's principal value of largest size. A coupling is the size of eQVzz/h, for the isotope's tabulated quadrupole moment Q (Stone, IAEA, INDC(NDS)-0833, 2021). A site's number counts its element's sites in the structure's order.", "The remaining notes are on the crystal's structure and ground state.", "The gap in r²SCAN is typically 20 to 30% too narrow, by our tests."], "caution": "Some of these results are doubtful; see the notes after them.", "values": {"sites": {"Ba1": {"Vzz_1e21_V_per_m2": 7.25, "asymmetry": 0.44, "isotope": "137Ba", "quadrupole_coupling_size_MHz": 41.4, "highest_NQR_line_MHz": 21.3}, "Ba2": {"Vzz_1e21_V_per_m2": -4.54, "asymmetry": 0.63, "isotope": "137Ba", "quadrupole_coupling_size_MHz": 25.9, "highest_NQR_line_MHz": 13.8}, "Mg": {"Vzz_1e21_V_per_m2": 0.45, "asymmetry": 0.39, "isotope": "25Mg", "quadrupole_coupling_size_MHz": 2.18, "highest_NQR_line_MHz": 0.634}, "C1": {"Vzz_1e21_V_per_m2": -3.83, "asymmetry": 0.08}, "C2": {"Vzz_1e21_V_per_m2": -3.77, "asymmetry": 0.01}, "N1": {"Vzz_1e21_V_per_m2": 1.37, "asymmetry": 0.16, "Vzz_axis": "towards a neighbouring C", "isotope": "14N", "quadrupole_coupling_size_MHz": 0.677, "highest_NQR_line_MHz": 0.535}, "N2": {"Vzz_1e21_V_per_m2": 1.29, "asymmetry": 0.2, "Vzz_axis": "towards a neighbouring C", "isotope": "14N", "quadrupole_coupling_size_MHz": 0.638, "highest_NQR_line_MHz": 0.511}, "N3": {"Vzz_1e21_V_per_m2": 1.12, "asymmetry": 0.93, "Vzz_axis": "at 18° to its shortest bond (to C)", "isotope": "14N", "quadrupole_coupling_size_MHz": 0.554, "highest_NQR_line_MHz": 0.544}, "N4": {"Vzz_1e21_V_per_m2": 1.44, "asymmetry": 0.72, "Vzz_axis": "at 18° to its shortest bond (to C)", "isotope": "14N", "quadrupole_coupling_size_MHz": 0.711, "highest_NQR_line_MHz": 0.662}, "F": {"Vzz_1e21_V_per_m2": 0.85, "asymmetry": 0.25}}}, "structure": {"cell": {"a": 8.393, "b": 8.571, "c": 8.431, "beta": 109.19}, "sites": [["Ba", "4e", 0.2571, 0.1731, 0.7578], ["Ba", "4e", 0.2884, 0.6673, 0.9124], ["Mg", "2a", 0, 0, 0], ["C", "4e", 0.0068, 0.6439, 0.1446], ["C", "4e", 0.4242, 0.0552, 0.1597], ["N", "4e", 0.0014, 0.0427, 0.2555], ["N", "4e", 0.0136, 0.7481, 0.0473], ["N", "4e", 0.2821, 0.0024, 0.0897], ["N", "4e", 0.4362, 0.6122, 0.2674], ["F", "4e", 0.3707, 0.1298, 0.4981]], "relaxed_in": "r²SCAN", "starting_structure": "a calculated one from the Materials Project"}, "ground_state": {"method": "r²SCAN", "program": "dft", "energy_above_hull_meV_per_atom": 0, "magnetic_order": "none"}, "notes_on_the_results": {"notes": ["By Löwdin's projections, N1's p orbital along the axis of Vzz holds 1.37 electrons, and the two across it 1.41 each on average; N2's p orbital along the axis of Vzz holds 1.37 electrons, and the two across it 1.40 each on average; N4's p orbital along the axis of Vzz holds 1.33 electrons, and the two across it 1.38 each on average. These counts move charge from anions to cations, so they compare only between sites with like neighbours, and to about 0.03 electron. In our tests an imbalance of under 0.2 electron followed the gradient poorly.", "Where the asymmetry is near 1, Vzz's sign and axis say little."]}, "run_times": {"this_property": ["r²SCAN single point with electric field gradients (38 atoms, 72 k-points): 14 s on 16 vCPUs (AMD EPYC).", "r²SCAN single point (38 atoms, 72 k-points): 26 s on 16 vCPUs (AMD EPYC).", "Together these used 11 vCPU-minutes."]}}